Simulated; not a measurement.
{"series": "Core levels after adsorption of benzaldehyde on the metals, nitrides and oxides that meet in selective deposition", "what_changes": "the surface", "about": "These values are gathered from the members' own records, and the series may have further members that aren't given here. A pair of members is compared in the methods that have both. The methods disagree on it if two put it in opposite orders, each by more than any stated margin, and it's otherwise too close to tell if one is within that margin. Signs are counted likewise. A percentage is null where the mean size is within the margin. Agreement between methods doesn't show that they're right.", "quantities": [{"quantity": "O 1s binding energy from the Fermi level, in eV", "methods_and_checks": ["Plane-wave PAW DFT in VASP 6.6.1, as the difference of total energies with and without a core hole, corrected on a surface for the hole's periodic images. Each functional takes the same structure, which r²SCAN+rVV10 in our DFT code relaxed, mostly from a learned potential's proposal. Each element's binding energies are tied to one measured line, so the functionals' agreement on their size shows little, and it's their changes between members that test them. The runs have a frozen core, and on our test molecules r²SCAN's 2p shifts of Al, Si, P and S were on average 6 to 7% larger than all-electron PySCF's, by up to 0.6 eV, and some metals' were off by as large a share or more. A small shift whose initial- and final-state parts nearly cancel can be off by a larger one. A member with unlike atoms of an element gives the sort that its note names. Unless the quantity names an element, that atom can be of another element from one member to the next, as the one that binds comes first. Outside metals each face has its own zero, its vacuum level, so a change of binding energy between faces includes that of their potentials, and spectra wouldn't show it as it stands. Members can differ in their site and coverage, and their own records have the known errors."], "members": [{"member": "bare Cu(111)", "note": "1s of O in benzaldehyde, bonded to C, and to Cu of the surface; its sort is unchecked against measurements", "r²SCAN": 530.29, "RPBE": 530.29, "PBEsol": 530.43}, {"member": "bare Ru(0001)", "note": "1s of O in benzaldehyde, bonded to C, and to 2 Ru of the surface; its sort is unchecked against measurements", "r²SCAN": 530.5, "RPBE": 530.55, "PBEsol": 530.74}, {"member": "Ru(0001), with a quarter layer of O in hcp hollows (2×2)", "note": "1s of O in benzaldehyde, bonded to C, and to Ru of the surface; its sort is unchecked against measurements", "r²SCAN": 530.32, "RPBE": 530.37, "PBEsol": 530.52}, {"member": "bare Mo(110)", "note": "1s of O in benzaldehyde, bonded to C, and to Mo of the surface; its sort is unchecked against measurements", "r²SCAN": 530.93, "RPBE": 530.94, "PBEsol": 531.09}, {"member": "Mo(110), with half a layer of O in threefold hollows (2×1)", "note": "1s of O in benzaldehyde, bonded to C, and to 2 Mo of the surface; its sort is unchecked against measurements", "r²SCAN": 530.84, "RPBE": 530.91, "PBEsol": 531.11}, {"member": "bare W(110)", "note": "1s of O in benzaldehyde, bonded to C, and to W of the surface; its sort is unchecked against measurements", "r²SCAN": 531.03, "RPBE": 531.07, "PBEsol": 531.22}, {"member": "bare TiN(100)", "note": "1s of O in benzaldehyde, bonded to C, and to Ti of the surface; its sort is unchecked against measurements", "r²SCAN": 531.06, "RPBE": 530.98, "PBEsol": 531.1}, {"member": "TiN(111), with a full layer of O in the places of the next N, and H on one O in three", "note": "1s of O in benzaldehyde, bonded to C, and to Ti of the surface; its sort is unchecked against measurements", "r²SCAN": 531.14, "RPBE": 531.07, "PBEsol": 531.18}], "agreement": {"margin": 0.1, "all methods": {"on_each_member's_sign": {"agree": 8, "disagree": 0}, "on_each_pair's_order": {"agree": 18, "disagree": 0, "too_close_to_tell": 10}}, "RPBE against r²SCAN": {"on_each_member's_sign": {"agree": 8, "disagree": 0}, "on_each_pair's_order": {"agree": 20, "disagree": 0, "too_close_to_tell": 8}, "mean_difference": 0.00875, "mean_absolute_difference_as_percent_of_the_mean_size": 0.0, "mean_absolute_difference_in_changes_between_members_as_percent_of_their_mean_size": 16.2}, "PBEsol against r²SCAN": {"on_each_member's_sign": {"agree": 8, "disagree": 0}, "on_each_pair's_order": {"agree": 18, "disagree": 0, "too_close_to_tell": 10}, "mean_difference": 0.16, "mean_absolute_difference_as_percent_of_the_mean_size": 0.0, "mean_absolute_difference_in_changes_between_members_as_percent_of_their_mean_size": 24.9}}}, {"quantity": "shift from free benzaldehyde's O bonded to C, in eV", "methods_and_checks": ["Plane-wave PAW DFT in VASP 6.6.1, as the difference of total energies with and without a core hole, corrected on a surface for the hole's periodic images. Each functional takes the same structure, which r²SCAN+rVV10 in our DFT code relaxed, mostly from a learned potential's proposal. Each element's binding energies are tied to one measured line, so the functionals' agreement on their size shows little, and it's their changes between members that test them. The runs have a frozen core, and on our test molecules r²SCAN's 2p shifts of Al, Si, P and S were on average 6 to 7% larger than all-electron PySCF's, by up to 0.6 eV, and some metals' were off by as large a share or more. A small shift whose initial- and final-state parts nearly cancel can be off by a larger one. A member with unlike atoms of an element gives the sort that its note names. Unless the quantity names an element, that atom can be of another element from one member to the next, as the one that binds comes first. Outside metals each face has its own zero, its vacuum level, so a change of binding energy between faces includes that of their potentials, and spectra wouldn't show it as it stands. Members can differ in their site and coverage, and their own records have the known errors."], "members": [{"member": "bare Cu(111)", "note": "1s of O in benzaldehyde, bonded to C, and to Cu of the surface; counted from free benzaldehyde's O bonded to C; its sort is unchecked against measurements", "r²SCAN": -2.26, "RPBE": -2.4, "PBEsol": -2.15}, {"member": "bare Ru(0001)", "note": "1s of O in benzaldehyde, bonded to C, and to 2 Ru of the surface; counted from free benzaldehyde's O bonded to C; its sort is unchecked against measurements", "r²SCAN": -1.85, "RPBE": -1.89, "PBEsol": -1.58}, {"member": "Ru(0001), with a quarter layer of O in hcp hollows (2×2)", "note": "1s of O in benzaldehyde, bonded to C, and to Ru of the surface; counted from free benzaldehyde's O bonded to C; its sort is unchecked against measurements", "r²SCAN": -1.87, "RPBE": -1.92, "PBEsol": -1.67}, {"member": "bare Mo(110)", "note": "1s of O in benzaldehyde, bonded to C, and to Mo of the surface; counted from free benzaldehyde's O bonded to C; its sort is unchecked against measurements", "r²SCAN": -1.84, "RPBE": -1.92, "PBEsol": -1.67}, {"member": "Mo(110), with half a layer of O in threefold hollows (2×1)", "note": "1s of O in benzaldehyde, bonded to C, and to 2 Mo of the surface; counted from free benzaldehyde's O bonded to C; its sort is unchecked against measurements", "r²SCAN": -1.47, "RPBE": -1.5, "PBEsol": -1.23}, {"member": "bare W(110)", "note": "1s of O in benzaldehyde, bonded to C, and to W of the surface; counted from free benzaldehyde's O bonded to C; its sort is unchecked against measurements", "r²SCAN": -1.45, "RPBE": -1.56, "PBEsol": -1.36}, {"member": "bare TiN(100)", "note": "1s of O in benzaldehyde, bonded to C, and to Ti of the surface; counted from free benzaldehyde's O bonded to C; its sort is unchecked against measurements", "r²SCAN": -3.63, "RPBE": -3.7, "PBEsol": -3.49}, {"member": "TiN(111), with a full layer of O in the places of the next N, and H on one O in three", "note": "1s of O in benzaldehyde, bonded to C, and to Ti of the surface; counted from free benzaldehyde's O bonded to C; its sort is unchecked against measurements", "r²SCAN": -2.78, "RPBE": -2.89, "PBEsol": -2.75}, {"member": "hydroxylated α-Al₂O₃(0001), with 15.3 bridging OH per nm²", "note": "1s of O in benzaldehyde (which has no bond to the surface), bonded to C; counted from free benzaldehyde's O bonded to C; its own record has a doubt; its sort is unchecked against measurements. Its energy was slow to settle, probably as electrons drifted into a level that the hole pulls down, so every functional's value may include some or all of that transfer.", "HSE06": -1.01, "PBEsol": -1.17}, {"member": "hydroxylated monoclinic HfO₂(-111), with 2.3 terminal OH and 2.3 bridging OH per nm²", "note": "1s of O in benzaldehyde, bonded to C, and to Hf of the surface; counted from free benzaldehyde's O bonded to C; its sort is unchecked against measurements", "r²SCAN": 0.57, "HSE06": 0.58, "PBEsol": 0.48}, {"member": "amorphous SiO₂ with 4.1 OH per nm²", "note": "1s of O in benzaldehyde (which has no bond to the surface), bonded to C; counted from free benzaldehyde's O bonded to C; its sort is unchecked against measurements", "r²SCAN": 0.63, "HSE06": 0.59, "PBEsol": 0.6}, {"member": "α-cristobalite SiO₂(101) with 4.9 single silanols per nm²", "note": "1s of O in benzaldehyde (which has no bond to the surface), bonded to C; counted from free benzaldehyde's O bonded to C; its sort is unchecked against measurements", "r²SCAN": 0.56, "HSE06": 0.55, "PBEsol": 0.53}, {"member": "amorphous SiO₂ with 4.1 Si–CH₃ per nm²", "note": "1s of O in benzaldehyde (which has no bond to the surface), bonded to C; counted from free benzaldehyde's O bonded to C; its sort is unchecked against measurements", "r²SCAN": -1.1, "HSE06": -1.14, "PBEsol": -1.16}, {"member": "α-cristobalite SiO₂(101) with 2.4 OSiMe₃ and 2.4 OH per nm²", "note": "1s of O in benzaldehyde (which has no bond to the surface), bonded to C; counted from free benzaldehyde's O bonded to C; its sort is unchecked against measurements", "r²SCAN": -0.3, "HSE06": -0.34, "PBEsol": -0.34}]}, {"quantity": "C 1s binding energy from the Fermi level, in eV", "methods_and_checks": ["Plane-wave PAW DFT in VASP 6.6.1, as the difference of total energies with and without a core hole, corrected on a surface for the hole's periodic images. Each functional takes the same structure, which r²SCAN+rVV10 in our DFT code relaxed, mostly from a learned potential's proposal. Each element's binding energies are tied to one measured line, so the functionals' agreement on their size shows little, and it's their changes between members that test them. The runs have a frozen core, and on our test molecules r²SCAN's 2p shifts of Al, Si, P and S were on average 6 to 7% larger than all-electron PySCF's, by up to 0.6 eV, and some metals' were off by as large a share or more. A small shift whose initial- and final-state parts nearly cancel can be off by a larger one. A member with unlike atoms of an element gives the sort that its note names. Unless the quantity names an element, that atom can be of another element from one member to the next, as the one that binds comes first. Outside metals each face has its own zero, its vacuum level, so a change of binding energy between faces includes that of their potentials, and spectra wouldn't show it as it stands. Members can differ in their site and coverage, and their own records have the known errors."], "members": [{"member": "bare Cu(111)", "note": "1s of C in benzaldehyde, bonded to 3 C, and to Cu of the surface; its sort is unchecked against measurements", "r²SCAN": 284.58, "RPBE": 284.54, "PBEsol": 284.65}, {"member": "bare Ru(0001)", "note": "1s of C in benzaldehyde, bonded to H, O and C, and to Ru of the surface; its sort is unchecked against measurements", "r²SCAN": 285.04, "RPBE": 285.05, "PBEsol": 285.15}, {"member": "Ru(0001), with a quarter layer of O in hcp hollows (2×2)", "note": "1s of C in benzaldehyde, bonded to H and 2 C, and to Ru of the surface; its sort is unchecked against measurements", "r²SCAN": 283.91, "RPBE": 283.95, "PBEsol": 284.05}, {"member": "bare Mo(110)", "note": "1s of C in benzaldehyde, bonded to H, O and C, and to Mo of the surface; its sort is unchecked against measurements", "r²SCAN": 285.72, "RPBE": 285.69, "PBEsol": 285.81}, {"member": "Mo(110), with half a layer of O in threefold hollows (2×1)", "note": "1s of C in benzaldehyde, bonded to H, O and C, and to Mo of the surface; its sort is unchecked against measurements", "r²SCAN": 284.2, "RPBE": 284.26, "PBEsol": 284.38}, {"member": "bare W(110)", "note": "1s of C in benzaldehyde, bonded to H, O and C, and to 2 W of the surface; its sort is unchecked against measurements", "r²SCAN": 285.83, "RPBE": 285.81, "PBEsol": 285.93}, {"member": "bare TiN(100)", "note": "1s of C in benzaldehyde, bonded to H, O and C, and to Ti of the surface; its sort is unchecked against measurements", "r²SCAN": 285.31, "RPBE": 285.22, "PBEsol": 285.31}, {"member": "TiN(111), with a full layer of O in the places of the next N, and H on one O in three", "note": "1s of C in benzaldehyde, bonded to H, O and C, and to Ti of the surface; its sort is unchecked against measurements", "r²SCAN": 284.94, "RPBE": 284.85, "PBEsol": 284.93}]}, {"quantity": "shift from free benzaldehyde's C bonded to 3 C, in eV", "methods_and_checks": ["Plane-wave PAW DFT in VASP 6.6.1, as the difference of total energies with and without a core hole, corrected on a surface for the hole's periodic images. Each functional takes the same structure, which r²SCAN+rVV10 in our DFT code relaxed, mostly from a learned potential's proposal. Each element's binding energies are tied to one measured line, so the functionals' agreement on their size shows little, and it's their changes between members that test them. The runs have a frozen core, and on our test molecules r²SCAN's 2p shifts of Al, Si, P and S were on average 6 to 7% larger than all-electron PySCF's, by up to 0.6 eV, and some metals' were off by as large a share or more. A small shift whose initial- and final-state parts nearly cancel can be off by a larger one. A member with unlike atoms of an element gives the sort that its note names. Unless the quantity names an element, that atom can be of another element from one member to the next, as the one that binds comes first. Outside metals each face has its own zero, its vacuum level, so a change of binding energy between faces includes that of their potentials, and spectra wouldn't show it as it stands. Members can differ in their site and coverage, and their own records have the known errors."], "members": [{"member": "bare Cu(111)", "note": "1s of C in benzaldehyde, bonded to 3 C, and to Cu of the surface; counted from free benzaldehyde's C bonded to 3 C; its sort is unchecked against measurements", "r²SCAN": -1.36, "RPBE": -1.51, "PBEsol": -1.31}, {"member": "bare Ru(0001)", "note": "1s of C in benzaldehyde, bonded to 3 C, and to Ru of the surface; counted from free benzaldehyde's C bonded to 3 C; its sort is unchecked against measurements", "r²SCAN": -0.99, "RPBE": -1.07, "PBEsol": -0.85}, {"member": "Ru(0001), with a quarter layer of O in hcp hollows (2×2)", "note": "1s of C in benzaldehyde, bonded to 3 C, and to 2 Ru of the surface; counted from free benzaldehyde's C bonded to 3 C; its sort is unchecked against measurements", "r²SCAN": -1.22, "RPBE": -1.27, "PBEsol": -1.06}, {"member": "bare Mo(110)", "note": "1s of C in benzaldehyde, bonded to 3 C, and to Mo of the surface; counted from free benzaldehyde's C bonded to 3 C; its sort is unchecked against measurements", "r²SCAN": -1.58, "RPBE": -1.66, "PBEsol": -1.46}, {"member": "Mo(110), with half a layer of O in threefold hollows (2×1)", "note": "1s of C in benzaldehyde, bonded to 3 C; counted from free benzaldehyde's C bonded to 3 C; its sort is unchecked against measurements", "r²SCAN": -1.61, "RPBE": -1.68, "PBEsol": -1.55}, {"member": "bare W(110)", "note": "1s of C in benzaldehyde, bonded to 3 C, and to W of the surface; counted from free benzaldehyde's C bonded to 3 C; its sort is unchecked against measurements", "r²SCAN": -1.33, "RPBE": -1.45, "PBEsol": -1.3}, {"member": "bare TiN(100)", "note": "1s of C in benzaldehyde, bonded to 3 C, and to Ti of the surface; counted from free benzaldehyde's C bonded to 3 C; its sort is unchecked against measurements", "r²SCAN": -2.98, "RPBE": -3.05, "PBEsol": -2.89}, {"member": "TiN(111), with a full layer of O in the places of the next N, and H on one O in three", "note": "1s of C in benzaldehyde, bonded to 3 C; counted from free benzaldehyde's C bonded to 3 C; its sort is unchecked against measurements", "r²SCAN": -2.5, "RPBE": -2.62, "PBEsol": -2.54}, {"member": "hydroxylated α-Al₂O₃(0001), with 15.3 bridging OH per nm²", "note": "1s of C in benzaldehyde (which has no bond to the surface), bonded to 3 C; counted from free benzaldehyde's C bonded to 3 C; its own record has a doubt; its sort is unchecked against measurements. Its energy was slow to settle, probably as electrons drifted into a level that the hole pulls down, so every functional's value may include some or all of that transfer.", "HSE06": -1.01, "PBEsol": -1.12}, {"member": "hydroxylated monoclinic HfO₂(-111), with 2.3 terminal OH and 2.3 bridging OH per nm²", "note": "1s of C in benzaldehyde, bonded to 3 C; counted from free benzaldehyde's C bonded to 3 C; its sort is unchecked against measurements", "r²SCAN": 0.05, "HSE06": 0.07, "PBEsol": -0.04}, {"member": "amorphous SiO₂ with 4.1 OH per nm²", "note": "1s of C in benzaldehyde (which has no bond to the surface), bonded to 3 C; counted from free benzaldehyde's C bonded to 3 C; its sort is unchecked against measurements", "r²SCAN": -0.05, "HSE06": -0.08, "PBEsol": -0.1}, {"member": "α-cristobalite SiO₂(101) with 4.9 single silanols per nm²", "note": "1s of C in benzaldehyde (which has no bond to the surface), bonded to 3 C; counted from free benzaldehyde's C bonded to 3 C; its sort is unchecked against measurements", "r²SCAN": 0.05, "HSE06": 0.04, "PBEsol": 0.0}, {"member": "amorphous SiO₂ with 4.1 Si–CH₃ per nm²", "note": "1s of C in benzaldehyde (which has no bond to the surface), bonded to 3 C; counted from free benzaldehyde's C bonded to 3 C; its sort is unchecked against measurements", "r²SCAN": -1.07, "HSE06": -1.09, "PBEsol": -1.12}, {"member": "α-cristobalite SiO₂(101) with 2.4 OSiMe₃ and 2.4 OH per nm²", "note": "1s of C in benzaldehyde (which has no bond to the surface), bonded to 3 C; counted from free benzaldehyde's C bonded to 3 C; its sort is unchecked against measurements", "r²SCAN": -0.56, "HSE06": -0.58, "PBEsol": -0.6}]}, {"quantity": "shift from free benzaldehyde's C bonded to H and 2 C, in eV", "methods_and_checks": ["Plane-wave PAW DFT in VASP 6.6.1, as the difference of total energies with and without a core hole, corrected on a surface for the hole's periodic images. Each functional takes the same structure, which r²SCAN+rVV10 in our DFT code relaxed, mostly from a learned potential's proposal. Each element's binding energies are tied to one measured line, so the functionals' agreement on their size shows little, and it's their changes between members that test them. The runs have a frozen core, and on our test molecules r²SCAN's 2p shifts of Al, Si, P and S were on average 6 to 7% larger than all-electron PySCF's, by up to 0.6 eV, and some metals' were off by as large a share or more. A small shift whose initial- and final-state parts nearly cancel can be off by a larger one. A member with unlike atoms of an element gives the sort that its note names. Unless the quantity names an element, that atom can be of another element from one member to the next, as the one that binds comes first. Outside metals each face has its own zero, its vacuum level, so a change of binding energy between faces includes that of their potentials, and spectra wouldn't show it as it stands. Members can differ in their site and coverage, and their own records have the known errors."], "members": [{"member": "bare Cu(111)", "note": "1s of C in benzaldehyde, bonded to H and 2 C, and to Cu of the surface; counted from free benzaldehyde's C bonded to H and 2 C (the mean of 2 such atoms, at 290.75 eV in r²SCAN); its sort is unchecked against measurements", "r²SCAN": -1.42, "RPBE": -1.6, "PBEsol": -1.4}, {"member": "bare Ru(0001)", "note": "1s of C in benzaldehyde, bonded to H and 2 C, and to Ru of the surface; counted from free benzaldehyde's C bonded to H and 2 C (the one at 290.79 eV in r²SCAN, 1.39 and 1.39 Å from its heavy neighbours); its sort is unchecked against measurements. Of its like atoms that share a line, only the one with the hole gives the shift. They differ in the gas, so a step to another member can include a change of atom.", "r²SCAN": -1.42, "RPBE": -1.49, "PBEsol": -1.29}, {"member": "Ru(0001), with a quarter layer of O in hcp hollows (2×2)", "note": "1s of C in benzaldehyde, bonded to H and 2 C, and to Ru of the surface; counted from free benzaldehyde's C bonded to H and 2 C (the one at 290.63 eV in r²SCAN, 1.38 and 1.40 Å from its heavy neighbours); its sort is unchecked against measurements. Of its like atoms that share a line, only the one with the hole gives the shift. They differ in the gas, so a step to another member can include a change of atom.", "r²SCAN": -1.52, "RPBE": -1.55, "PBEsol": -1.36}, {"member": "bare Mo(110)", "note": "1s of C in benzaldehyde, bonded to H and 2 C, and to Mo of the surface; the mean of 2 at -2.12 and 3 at -1.38 in r²SCAN; counted from free benzaldehyde's C bonded to H and 2 C (the mean of 2 such atoms, at 290.75 eV in r²SCAN) and free benzaldehyde's C bonded to H and 2 C (the one at 290.63 eV in r²SCAN, 1.38 and 1.40 Å from its heavy neighbours); its sort is unchecked against measurements. Of its like atoms that share a line, only the one with the hole gives the shift. They differ in the gas, so a step to another member can include a change of atom.", "r²SCAN": -1.67, "RPBE": -1.75, "PBEsol": -1.55}, {"member": "Mo(110), with half a layer of O in threefold hollows (2×1)", "note": "1s of C in benzaldehyde, bonded to H and 2 C; counted from free benzaldehyde's C bonded to H and 2 C (the mean of 5 such atoms, at 290.73 eV in r²SCAN, which lie from 290.63 to 290.79); its sort is unchecked against measurements", "r²SCAN": -1.74, "RPBE": -1.82, "PBEsol": -1.72}, {"member": "bare W(110)", "note": "1s of C in benzaldehyde, bonded to H and 2 C, and to 2 W of the surface; counted from free benzaldehyde's C bonded to H and 2 C (the one at 290.76 eV in r²SCAN, 1.39 and 1.39 Å from its heavy neighbours); its sort is unchecked against measurements", "r²SCAN": -1.24, "RPBE": -1.32, "PBEsol": -1.17}, {"member": "bare TiN(100)", "note": "1s of C in benzaldehyde, bonded to H and 2 C, and to Ti of the surface; counted from free benzaldehyde's C bonded to H and 2 C (the one at 290.76 eV in r²SCAN, 1.39 and 1.39 Å from its heavy neighbours); its sort is unchecked against measurements. Of its like atoms that share a line, only the one with the hole gives the shift. They differ in the gas, so a step to another member can include a change of atom.", "r²SCAN": -3.9, "RPBE": -3.92, "PBEsol": -3.75}, {"member": "TiN(111), with a full layer of O in the places of the next N, and H on one O in three", "note": "1s of C in benzaldehyde, bonded to H and 2 C; counted from free benzaldehyde's C bonded to H and 2 C (the one at 290.63 eV in r²SCAN, 1.38 and 1.40 Å from its heavy neighbours); its sort is unchecked against measurements. Of its like atoms that share a line, only the one with the hole gives the shift. They differ in the gas, so a step to another member can include a change of atom.", "r²SCAN": -2.72, "RPBE": -2.83, "PBEsol": -2.75}, {"member": "hydroxylated α-Al₂O₃(0001), with 15.3 bridging OH per nm²", "note": "1s of C in benzaldehyde (which has no bond to the surface), bonded to H and 2 C; counted from free benzaldehyde's C bonded to H and 2 C (the one at 290.63 eV in r²SCAN, 1.38 and 1.40 Å from its heavy neighbours); its own record has a doubt; its sort is unchecked against measurements. Its energy was slow to settle, probably as electrons drifted into a level that the hole pulls down, so every functional's value may include some or all of that transfer. Of its like atoms that share a line, only the one with the hole gives the shift. They differ in the gas, so a step to another member can include a change of atom.", "HSE06": -0.98}, {"member": "hydroxylated monoclinic HfO₂(-111), with 2.3 terminal OH and 2.3 bridging OH per nm²", "note": "1s of C in benzaldehyde, bonded to H and 2 C; counted from free benzaldehyde's C bonded to H and 2 C (the mean of 5 such atoms, at 290.73 eV in r²SCAN, which lie from 290.63 to 290.79); its sort is unchecked against measurements", "r²SCAN": -0.07, "HSE06": -0.04, "PBEsol": -0.14}, {"member": "amorphous SiO₂ with 4.1 OH per nm²", "note": "1s of C in benzaldehyde (which has no bond to the surface), bonded to H and 2 C; counted from free benzaldehyde's C bonded to H and 2 C (the mean of 5 such atoms, at 290.73 eV in r²SCAN, which lie from 290.63 to 290.79); its sort is unchecked against measurements", "r²SCAN": -0.5, "HSE06": -0.5, "PBEsol": -0.56}, {"member": "α-cristobalite SiO₂(101) with 4.9 single silanols per nm²", "note": "1s of C in benzaldehyde (which has no bond to the surface), bonded to H and 2 C; counted from free benzaldehyde's C bonded to H and 2 C (the one at 290.63 eV in r²SCAN, 1.38 and 1.40 Å from its heavy neighbours); its sort is unchecked against measurements. Of its like atoms that share a line, only the one with the hole gives the shift. They differ in the gas, so a step to another member can include a change of atom.", "r²SCAN": -0.08, "HSE06": -0.07, "PBEsol": -0.14}, {"member": "amorphous SiO₂ with 4.1 Si–CH₃ per nm²", "note": "1s of C in benzaldehyde (which has no bond to the surface), bonded to H and 2 C; counted from free benzaldehyde's C bonded to H and 2 C (the one at 290.63 eV in r²SCAN, 1.38 and 1.40 Å from its heavy neighbours); its sort is unchecked against measurements. Of its like atoms that share a line, only the one with the hole gives the shift. They differ in the gas, so a step to another member can include a change of atom.", "r²SCAN": -0.96, "HSE06": -0.98, "PBEsol": -1.02}, {"member": "α-cristobalite SiO₂(101) with 2.4 OSiMe₃ and 2.4 OH per nm²", "note": "1s of C in benzaldehyde (which has no bond to the surface), bonded to H and 2 C; counted from free benzaldehyde's C bonded to H and 2 C (the mean of 5 such atoms, at 290.73 eV in r²SCAN, which lie from 290.63 to 290.79); its sort is unchecked against measurements", "r²SCAN": -0.5, "HSE06": -0.51, "PBEsol": -0.53}]}, {"quantity": "shift from free benzaldehyde's C bonded to H, O and C, in eV", "methods_and_checks": ["Plane-wave PAW DFT in VASP 6.6.1, as the difference of total energies with and without a core hole, corrected on a surface for the hole's periodic images. Each functional takes the same structure, which r²SCAN+rVV10 in our DFT code relaxed, mostly from a learned potential's proposal. Each element's binding energies are tied to one measured line, so the functionals' agreement on their size shows little, and it's their changes between members that test them. The runs have a frozen core, and on our test molecules r²SCAN's 2p shifts of Al, Si, P and S were on average 6 to 7% larger than all-electron PySCF's, by up to 0.6 eV, and some metals' were off by as large a share or more. A small shift whose initial- and final-state parts nearly cancel can be off by a larger one. A member with unlike atoms of an element gives the sort that its note names. Unless the quantity names an element, that atom can be of another element from one member to the next, as the one that binds comes first. Outside metals each face has its own zero, its vacuum level, so a change of binding energy between faces includes that of their potentials, and spectra wouldn't show it as it stands. Members can differ in their site and coverage, and their own records have the known errors."], "members": [{"member": "bare Cu(111)", "note": "1s of C in benzaldehyde, bonded to H, O and C; counted from free benzaldehyde's C bonded to H, O and C; its sort is unchecked against measurements", "r²SCAN": -2.99, "RPBE": -3.04, "PBEsol": -2.8}, {"member": "bare Ru(0001)", "note": "1s of C in benzaldehyde, bonded to H, O and C, and to Ru of the surface; counted from free benzaldehyde's C bonded to H, O and C; its sort is unchecked against measurements", "r²SCAN": -2.95, "RPBE": -2.88, "PBEsol": -2.65}, {"member": "Ru(0001), with a quarter layer of O in hcp hollows (2×2)", "note": "1s of C in benzaldehyde, bonded to H, O and C, and to Ru of the surface; counted from free benzaldehyde's C bonded to H, O and C; its sort is unchecked against measurements", "r²SCAN": -2.65, "RPBE": -2.61, "PBEsol": -2.4}, {"member": "bare Mo(110)", "note": "1s of C in benzaldehyde, bonded to H, O and C, and to Mo of the surface; counted from free benzaldehyde's C bonded to H, O and C; its sort is unchecked against measurements", "r²SCAN": -2.68, "RPBE": -2.65, "PBEsol": -2.43}, {"member": "Mo(110), with half a layer of O in threefold hollows (2×1)", "note": "1s of C in benzaldehyde, bonded to H, O and C, and to Mo of the surface; counted from free benzaldehyde's C bonded to H, O and C; its sort is unchecked against measurements", "r²SCAN": -3.74, "RPBE": -3.64, "PBEsol": -3.44}, {"member": "bare W(110)", "note": "1s of C in benzaldehyde, bonded to H, O and C, and to 2 W of the surface; counted from free benzaldehyde's C bonded to H, O and C; its sort is unchecked against measurements", "r²SCAN": -2.28, "RPBE": -2.3, "PBEsol": -2.14}, {"member": "bare TiN(100)", "note": "1s of C in benzaldehyde, bonded to H, O and C, and to Ti of the surface; counted from free benzaldehyde's C bonded to H, O and C; its sort is unchecked against measurements", "r²SCAN": -5.02, "RPBE": -4.95, "PBEsol": -4.77}, {"member": "TiN(111), with a full layer of O in the places of the next N, and H on one O in three", "note": "1s of C in benzaldehyde, bonded to H, O and C, and to Ti of the surface; counted from free benzaldehyde's C bonded to H, O and C; its sort is unchecked against measurements", "r²SCAN": -4.61, "RPBE": -4.59, "PBEsol": -4.49}, {"member": "hydroxylated α-Al₂O₃(0001), with 15.3 bridging OH per nm²", "note": "1s of C in benzaldehyde (which has no bond to the surface), bonded to H, O and C; counted from free benzaldehyde's C bonded to H, O and C; its own record has a doubt; its sort is unchecked against measurements. Its energy was slow to settle, probably as electrons drifted into a level that the hole pulls down, so every functional's value may include some or all of that transfer. Its values, but for PBEsol's, are from a second start, which stops sooner, with less transfer of electrons, and where a transfer is real the first may be the better.", "HSE06": -1.14, "PBEsol": -1.4}, {"member": "hydroxylated monoclinic HfO₂(-111), with 2.3 terminal OH and 2.3 bridging OH per nm²", "note": "1s of C in benzaldehyde, bonded to H, O and C; counted from free benzaldehyde's C bonded to H, O and C; its own record has a doubt; its sort is unchecked against measurements. Its energy was slow to settle, probably as electrons drifted into a level that the hole pulls down, so every functional's value may include some or all of that transfer. Its values, but for PBEsol's, are from a second start, which stops sooner, with less transfer of electrons, and where a transfer is real the first may be the better.", "HSE06": 0.14, "PBEsol": -0.12}, {"member": "amorphous SiO₂ with 4.1 OH per nm²", "note": "1s of C in benzaldehyde (which has no bond to the surface), bonded to H, O and C; counted from free benzaldehyde's C bonded to H, O and C; its sort is unchecked against measurements", "r²SCAN": 0.19, "HSE06": 0.2, "PBEsol": 0.12}, {"member": "α-cristobalite SiO₂(101) with 4.9 single silanols per nm²", "note": "1s of C in benzaldehyde (which has no bond to the surface), bonded to H, O and C; counted from free benzaldehyde's C bonded to H, O and C; its own record has a doubt; its sort is unchecked against measurements. Its energy was slow to settle, probably as electrons drifted into a level that the hole pulls down, so every functional's value may include some or all of that transfer.", "HSE06": 0.29, "PBEsol": 0.18}, {"member": "amorphous SiO₂ with 4.1 Si–CH₃ per nm²", "note": "1s of C in benzaldehyde (which has no bond to the surface), bonded to H, O and C; counted from free benzaldehyde's C bonded to H, O and C; its sort is unchecked against measurements", "r²SCAN": -1.21, "HSE06": -1.23, "PBEsol": -1.28}, {"member": "α-cristobalite SiO₂(101) with 2.4 OSiMe₃ and 2.4 OH per nm²", "note": "1s of C in benzaldehyde (which has no bond to the surface), bonded to H, O and C; counted from free benzaldehyde's C bonded to H, O and C; its own record has a doubt; its sort is unchecked against measurements. Its energy was slow to settle, probably as electrons drifted into a level that the hole pulls down, so every functional's value may include some or all of that transfer.", "HSE06": -0.63, "PBEsol": -0.7}]}, {"quantity": "shift from the substrate's own line, of a surface atom that the species has changed, in eV", "methods_and_checks": ["Plane-wave PAW DFT in VASP 6.6.1, as the difference of total energies with and without a core hole, corrected on a surface for the hole's periodic images. Each functional takes the same structure, which r²SCAN+rVV10 in our DFT code relaxed, mostly from a learned potential's proposal. Each element's binding energies are tied to one measured line, so the functionals' agreement on their size shows little, and it's their changes between members that test them. The runs have a frozen core, and on our test molecules r²SCAN's 2p shifts of Al, Si, P and S were on average 6 to 7% larger than all-electron PySCF's, by up to 0.6 eV, and some metals' were off by as large a share or more. A small shift whose initial- and final-state parts nearly cancel can be off by a larger one. A member with unlike atoms of an element gives the sort that its note names. Unless the quantity names an element, that atom can be of another element from one member to the next, as the one that binds comes first. Outside metals each face has its own zero, its vacuum level, so a change of binding energy between faces includes that of their potentials, and spectra wouldn't show it as it stands. Members can differ in their site and coverage, and their own records have the known errors."], "members": [{"member": "bare Cu(111)", "note": "2p3/2 of surface Cu bonded to 9 Cu, and to O of the species; its sort is unchecked against measurements", "r²SCAN": -0.28, "RPBE": -0.29, "PBEsol": -0.27}, {"member": "bare Ru(0001)", "note": "3d5/2 of surface Ru bonded to 9 Ru, and to 2 C of the species; its sort is unchecked against measurements", "r²SCAN": -0.32, "RPBE": -0.29, "PBEsol": -0.27}, {"member": "Ru(0001), with a quarter layer of O in hcp hollows (2×2)", "note": "3d5/2 of surface Ru bonded to 9 Ru, and to O of the species; its sort is unchecked against measurements", "r²SCAN": -0.08, "RPBE": -0.06, "PBEsol": -0.04}, {"member": "bare Mo(110)", "note": "3d5/2 of surface Mo bonded to 10 Mo, and to O of the species; its sort is unchecked against measurements", "r²SCAN": 0.28, "RPBE": 0.23, "PBEsol": 0.23}, {"member": "Mo(110), with half a layer of O in threefold hollows (2×1)", "note": "3d5/2 of surface Mo bonded to O and 10 Mo, and to O of the species; its sort is unchecked against measurements", "r²SCAN": 0.38, "RPBE": 0.33, "PBEsol": 0.33}, {"member": "bare W(110)", "note": "4f7/2 of surface W bonded to 10 W, and to O of the species; its sort is unchecked against measurements", "r²SCAN": 0.31, "RPBE": 0.28, "PBEsol": 0.28}, {"member": "bare TiN(100)", "note": "2p3/2 of surface Ti bonded to 5 N, and to O of the species; its sort is unchecked against measurements", "r²SCAN": 0.73, "RPBE": 0.62, "PBEsol": 0.6}, {"member": "TiN(111), with a full layer of O in the places of the next N, and H on one O in three", "note": "2p3/2 of surface Ti bonded to 3 O, and to O and C of the species; its sort is unchecked against measurements", "r²SCAN": 0.69, "RPBE": 0.58, "PBEsol": 0.54}, {"member": "hydroxylated monoclinic HfO₂(-111), with 2.3 terminal OH and 2.3 bridging OH per nm²", "note": "4f7/2 of surface Hf bonded to 6 O, and to O of the species; its sort is unchecked against measurements", "r²SCAN": 0.31, "HSE06": 0.35, "PBEsol": 0.29}], "agreement": {"margin": 0.1, "all methods": {"on_each_member's_sign": {"agree": 8, "disagree": 0, "too_close_to_tell": 1}, "on_each_pair's_order": {"agree": 28, "disagree": 0, "too_close_to_tell": 8}}, "PBEsol against r²SCAN": {"on_each_member's_sign": {"agree": 8, "disagree": 0, "too_close_to_tell": 1}, "on_each_pair's_order": {"agree": 28, "disagree": 0, "too_close_to_tell": 8}, "mean_difference": -0.0367, "mean_absolute_difference_as_percent_of_the_mean_size": 15.7, "mean_absolute_difference_in_changes_between_members_as_percent_of_their_mean_size": 18.1}, "RPBE against r²SCAN": {"on_each_member's_sign": {"agree": 7, "disagree": 0, "too_close_to_tell": 1}, "on_each_pair's_order": {"agree": 23, "disagree": 0, "too_close_to_tell": 5}, "mean_difference": -0.0387, "mean_absolute_difference_as_percent_of_the_mean_size": 13.4, "mean_absolute_difference_in_changes_between_members_as_percent_of_their_mean_size": 13.0}}}, {"quantity": "O 1s binding energy from the clean face's vacuum level, in eV", "methods_and_checks": ["Plane-wave PAW DFT in VASP 6.6.1, as the difference of total energies with and without a core hole, corrected on a surface for the hole's periodic images. Each functional takes the same structure, which r²SCAN+rVV10 in our DFT code relaxed, mostly from a learned potential's proposal. Each element's binding energies are tied to one measured line, so the functionals' agreement on their size shows little, and it's their changes between members that test them. The runs have a frozen core, and on our test molecules r²SCAN's 2p shifts of Al, Si, P and S were on average 6 to 7% larger than all-electron PySCF's, by up to 0.6 eV, and some metals' were off by as large a share or more. A small shift whose initial- and final-state parts nearly cancel can be off by a larger one. A member with unlike atoms of an element gives the sort that its note names. Unless the quantity names an element, that atom can be of another element from one member to the next, as the one that binds comes first. Outside metals each face has its own zero, its vacuum level, so a change of binding energy between faces includes that of their potentials, and spectra wouldn't show it as it stands. Members can differ in their site and coverage, and their own records have the known errors."], "members": [{"member": "hydroxylated α-Al₂O₃(0001), with 15.3 bridging OH per nm²", "note": "1s of O in benzaldehyde (which has no bond to the surface), bonded to C; its own record has a doubt; its sort is unchecked against measurements. Its energy was slow to settle, probably as electrons drifted into a level that the hole pulls down, so every functional's value may include some or all of that transfer.", "HSE06": 536.39, "PBEsol": 536.33}, {"member": "hydroxylated monoclinic HfO₂(-111), with 2.3 terminal OH and 2.3 bridging OH per nm²", "note": "1s of O in benzaldehyde, bonded to C, and to Hf of the surface; its sort is unchecked against measurements", "r²SCAN": 537.97, "HSE06": 537.98, "PBEsol": 537.98}, {"member": "amorphous SiO₂ with 4.1 OH per nm²", "note": "1s of O in benzaldehyde (which has no bond to the surface), bonded to C; its sort is unchecked against measurements", "r²SCAN": 538.03, "HSE06": 537.99, "PBEsol": 538.09}, {"member": "α-cristobalite SiO₂(101) with 4.9 single silanols per nm²", "note": "1s of O in benzaldehyde (which has no bond to the surface), bonded to C; its sort is unchecked against measurements", "r²SCAN": 537.96, "HSE06": 537.95, "PBEsol": 538.02}, {"member": "amorphous SiO₂ with 4.1 Si–CH₃ per nm²", "note": "1s of O in benzaldehyde (which has no bond to the surface), bonded to C; its sort is unchecked against measurements", "r²SCAN": 536.3, "HSE06": 536.26, "PBEsol": 536.34}, {"member": "α-cristobalite SiO₂(101) with 2.4 OSiMe₃ and 2.4 OH per nm²", "note": "1s of O in benzaldehyde (which has no bond to the surface), bonded to C; its sort is unchecked against measurements", "r²SCAN": 537.09, "HSE06": 537.06, "PBEsol": 537.16}]}, {"quantity": "C 1s binding energy from the clean face's vacuum level, in eV", "methods_and_checks": ["Plane-wave PAW DFT in VASP 6.6.1, as the difference of total energies with and without a core hole, corrected on a surface for the hole's periodic images. Each functional takes the same structure, which r²SCAN+rVV10 in our DFT code relaxed, mostly from a learned potential's proposal. Each element's binding energies are tied to one measured line, so the functionals' agreement on their size shows little, and it's their changes between members that test them. The runs have a frozen core, and on our test molecules r²SCAN's 2p shifts of Al, Si, P and S were on average 6 to 7% larger than all-electron PySCF's, by up to 0.6 eV, and some metals' were off by as large a share or more. A small shift whose initial- and final-state parts nearly cancel can be off by a larger one. A member with unlike atoms of an element gives the sort that its note names. Unless the quantity names an element, that atom can be of another element from one member to the next, as the one that binds comes first. Outside metals each face has its own zero, its vacuum level, so a change of binding energy between faces includes that of their potentials, and spectra wouldn't show it as it stands. Members can differ in their site and coverage, and their own records have the known errors."], "members": [{"member": "hydroxylated α-Al₂O₃(0001), with 15.3 bridging OH per nm²", "note": "1s of C in benzaldehyde (which has no bond to the surface), bonded to H, O and C; its own record has a doubt; its sort is unchecked against measurements. Its energy was slow to settle, probably as electrons drifted into a level that the hole pulls down, so every functional's value may include some or all of that transfer. Its values, but for PBEsol's, are from a second start, which stops sooner, with less transfer of electrons, and where a transfer is real the first may be the better.", "HSE06": 292.1, "PBEsol": 291.58}, {"member": "hydroxylated monoclinic HfO₂(-111), with 2.3 terminal OH and 2.3 bridging OH per nm²", "note": "1s of C in benzaldehyde, bonded to H, O and C; its own record has a doubt; its sort is unchecked against measurements. Its energy was slow to settle, probably as electrons drifted into a level that the hole pulls down, so every functional's value may include some or all of that transfer. Its values, but for PBEsol's, are from a second start, which stops sooner, with less transfer of electrons, and where a transfer is real the first may be the better.", "HSE06": 293.39, "PBEsol": 292.86}, {"member": "amorphous SiO₂ with 4.1 OH per nm²", "note": "1s of C in benzaldehyde (which has no bond to the surface), bonded to H, O and C; its sort is unchecked against measurements", "r²SCAN": 293.22, "HSE06": 293.44, "PBEsol": 293.1}, {"member": "α-cristobalite SiO₂(101) with 4.9 single silanols per nm²", "note": "1s of C in benzaldehyde (which has no bond to the surface), bonded to H, O and C; its own record has a doubt; its sort is unchecked against measurements. Its energy was slow to settle, probably as electrons drifted into a level that the hole pulls down, so every functional's value may include some or all of that transfer.", "HSE06": 293.54, "PBEsol": 293.16}, {"member": "amorphous SiO₂ with 4.1 Si–CH₃ per nm²", "note": "1s of C in benzaldehyde (which has no bond to the surface), bonded to H, O and C; its sort is unchecked against measurements", "r²SCAN": 291.82, "HSE06": 292.01, "PBEsol": 291.7}, {"member": "α-cristobalite SiO₂(101) with 2.4 OSiMe₃ and 2.4 OH per nm²", "note": "1s of C in benzaldehyde (which has no bond to the surface), bonded to H, O and C; its own record has a doubt; its sort is unchecked against measurements. Its energy was slow to settle, probably as electrons drifted into a level that the hole pulls down, so every functional's value may include some or all of that transfer.", "HSE06": 292.61, "PBEsol": 292.28}]}]}